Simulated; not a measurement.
{"formula": "AgAl", "space_group": "P-6m2", "property": "optical response and colour of a metal", "method": {"name": "r²SCAN", "program": "dft", "known_error": "In our tests on 21 metals, its reflectance near 633 nm missed the measured one by 4 percentage points in the median, but by 19 to 28 in copper, TiN and AuAl₂, and in an earlier test by 38 in VN."}, "notes": ["The spectrum is that of independent particles, without local fields or spin–orbit coupling. The free electrons' damping isn't calculated, but taken as 0.1 eV. The transitions between bands are smeared by 0.1 eV, and their lifetimes, which would smooth peaks and dips, are left out.", "A reflectance is a flat surface's at normal incidence, and the colour is that of its mirror reflection in daylight. They and ε are means over polarisations. The film is free-standing and has that mean ε, and the sunlight is AM1.5G. The sphere is far smaller than the wavelength, and a value for a range is a mean over photon energy.", "r²SCAN puts the filled d bands of Ag too high, so any transitions from them begin too low, in a true metal by some tenths of an eV.", "The lowest plasmon is taken as the first energy at which ε₁ rises through zero with an ε₂ under 2, or under 5 if that zero is sharp. The strongest peak of energy loss can lie far higher. Over 8 eV ε₁ often grazes zero, so the plasmon can be many eV wide, and another zero could have counted. Its energy hasn't been tested against measurement."], "values": {"unscreened_plasma_energy_of_free_electrons_eV": 6.73, "polarisation_of_plasmon_and_onset": "none, as they are those of the mean ε", "lowest_plasmon_eV": 12.59, "interband_onset_eV": null, "reflectance_percent": {"450 nm": 77, "550 nm": 74, "633 nm": 71, "650 nm": 71}, "permittivity_at_633_nm": {"ε1": -16, "ε2": 37}, "interband_ε2": {"0.5 eV": 32, "0.75 eV": 31, "1 eV": 46, "1.25 eV": 44, "1.5 eV": 42, "2 eV": 36, "3 eV": 12, "5 eV": 3.6}, "plasmonic_quality_−ε1/ε2_at_633_nm": 0.42, "colour_CIELAB": {"L*": 89, "a*": -1, "b*": -2, "C*": 2}, "sunlight_absorbed_by_an_opaque_piece_percent": 27, "daylight_through_a_10_nm_film_percent": 11, "width_of_hyperbolic_range_eV": 0.0, "absorption_of_a_small_sphere_in_water_um2_per_um3": {"400 to 700 nm": 8.1, "700 to 1350 nm": 3.2}, "mean_interband_ε2_from_800_to_2500_nm": 40}, "structure": {"cell": {"a": 2.926, "c": 4.428}, "sites": [["Ag", "1a", 0, 0, 0], ["Al", "1d", "1/3", "2/3", 0.5]], "relaxed_in": "r²SCAN", "starting_structure": "a calculated one from the Materials Project"}, "ground_state": {"method": "r²SCAN", "program": "dft", "energy_above_hull_meV_per_atom": 22, "magnetic_order": "none"}, "notes_on_the_results": {"notes": ["The free electrons' plasma energy is 6.73 eV (6.7 across c and 6.8 along c). With the transitions between bands, the lowest plasmon lies at 12.59 eV, where the mean ε₁ rises through zero and ε₂, with the free electrons' part, is 1.1.", "Up to 8 eV, the mean ε₂ of the transitions between bands has a local peak of 47 at 1.1 eV. It is already over 1 at 0.3 eV, the lowest energy that is looked at, so no onset is given. A clear window, in which it stays under 1 just above the plasmon, is looked for only where the plasmon lies under 5 eV.", "At 633 nm, depending on the polarisation, it reflects 74% across c and 66% along c, a contrast of 8 points.", "The absorption of a small sphere of it in water has no strong, clear peak between 0.5 and 5 eV, but rises to 171 μm² per μm³ by 5 eV. The sphere's plasmon needs ε₁ near −3.5 and a small ε₂.", "From 1.22 eV to 1.77 eV, ε₁ is negative for one polarisation and positive for another. But to count as hyperbolic it has to be larger in size than ε₂ in both, and no such range is 0.05 eV wide. Within that stretch it comes nearest at 1.48 eV, where ε is −16 + 47i across c and 8.5 + 35i along c.", "The remaining notes are on the crystal's structure and ground state.", "Another structure of this formula, one from Alexandria in space group Pmmn, lies 22 meV per atom below the crystal."]}, "run_times": {"this_property": ["r²SCAN single point with independent-particle optics (2 atoms, 2,250 k-points, 23 bands, k·p interpolation between the k-points): 54 s on 4 vCPUs (Intel Xeon)."]}}